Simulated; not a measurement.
{"fragment": "SiH2F", "formula": "SiH2F", "face": "CsCl-type RuSi(110)", "about": "Part of a network of reactions for the thermal atomic layer deposition of RuSi on itself. The slab was cut from the crystal at rev-vdW-DF2's lattice (a = 2.931 Å), and is 6.3 Å thick, with its lowest 50% of atoms held and Ru and Si outermost. In rev-vdW-DF2 it had the lowest surface energy of 8 endings of 5 low-index faces that aren't polar, each in its smallest cell, at chemical potentials midway between those of the film's equilibria with its two neighbouring solids. In rev-vdW-DF2's tests of this slab with Cl, CO and an adatom, a finer k-mesh than the energies' moved an energy of adsorption by up to 0.03 eV (1.5%), a wider cell (where the site was the same) by 0.02 eV (1.1%), and more held layers by 0.04 eV (2.2%), where the percentages are of those energies' mean size. The film is taken to be this form of the crystal, though it may grow in another, or be amorphous.", "method": "Plane-wave PAW DFT. rev-vdW-DF2 made the structures and vibrations, from starts that learned potentials proposed, and r²SCAN+rVV10, optB88-vdW and RPBE are single points on those structures. optB88-vdW is close kin to rev-vdW-DF2, so their agreement shows little, and RPBE has no dispersion, so it binds large fragments too weakly. A star marks what is adsorbed. Each fragment is alone in its cell on a clean face, where a film that grows is crowded and rough. Energies are electronic, with no zero-point energy unless they say so. The slab is Ru32Si32, with its lowest 32 atoms held, in a cell of 0.97 nm² by 22.5 Å, with a dipole correction. Its k-mesh is 2×2 shifted for structures and 3×3 for energies, which are extrapolated from a Gaussian smearing of 0.2 eV. Each energy had a search for lower electronic states. rev-vdW-DF2's also tested for a magnet, and the other methods have spin only where it found one. Free molecules and solids were relaxed in rev-vdW-DF2 too, in cells and meshes of their own, and each method has one cutoff for them and the slab. Atoms count as bonded within 1.22 times the sum of their covalent radii plus 0.1 Å, and hollows of different stacking aren't told apart. Wavenumbers are with the slab held still, so by the reduced mass the stretch of a bond to one of its atoms is too low, by up to about half where that atom is much the lighter.", "search": "The learned potential PET-MAD relaxed 40 starts, which were made by docking it at random sites. It then tried 16 changes to the lowest. Another learned potential relaxed 96 more starts. DFT relaxed 2 of the proposed structures.", "known_errors": ["Against 9 binding energies of H, O and small molecules on Ru, Rh and Ir, derived from measurements, the mean absolute error was 0.33 eV (29% of the mean size) in rev-vdW-DF2, 0.49 (43%) in r²SCAN+rVV10, 0.33 (29%) in optB88-vdW and 0.29 (25%) in RPBE. In rev-vdW-DF2, all of them were too strong. RPBE's error is mostly that of NH₃ and two alkanes, which it binds too weakly or not at all. In rev-vdW-DF2, 7 differences between them of over 0.2 eV (0.61 on average) were 25% off, and 100% had the right sign. So rev-vdW-DF2 missed our pass mark (0.2 eV and 25%, with differences under 50% off and 85% right in sign). Trends between faces are barely tested. No measured case had a halogen, a precursor or a large ligand, or was on Mo or a compound.", "A random 75 early fragments were searched again, about three times as hard and from another seed. In rev-vdW-DF2 that found a state over 0.1 eV lower (3% of a mean formation energy) in 6 of them, by at most 0.8 eV. The larger ones among them had had about 50 to 65 starts on PET-MAD, where later ones have 112."], "first_starts_that_became_something_else_on_PET-MAD": {"SiF* + 2 H*": 1}, "formation_energy_eV": {"reaction": "HF(g) + SiH4(g) → SiH2F* + 1.5 H2(g)", "rev-vdW-DF2": -2.52, "r²SCAN+rVV10": -2.71, "optB88-vdW": -2.45, "RPBE": -1.86, "range": "0.85 eV, 36% of their mean size (0.26 eV without RPBE)", "signs": "agree"}, "in_rev-vdW-DF2": {"bonded": "Si to 2 Ru; H to 1 Ru", "bonds_to_the_slab_Å": {"Si2–Ru(s)": [2.38, 2.54], "H3–Ru(s)": [1.71]}, "own_bonds_Å": {"F1–Si2": 1.62, "Si2–H3": 1.76, "Si2–H4": 1.49}, "bader_charge_e": 0.1, "bader_charges_e": {"F1": -0.86, "Si2": 2.01, "H3": -0.41, "H4": -0.63}, "work_function_eV": {"clean": 5.14, "with_it": 5.31}, "d_band_centre_of_the_bonded_atoms_when_clean_eV": -1.33, "largest_move_of_a_slab_atom_Å": 0.17, "wavenumbers_cm-1": "70 104 176 216 317 458 615 799 814 1000 1644 2126", "poses_and_their_eV_above_it_on_the_structures_mesh": [["Si to 2 Ru; H to 1 Ru", 0.0], ["Si to 2 Ru and 1 Si; H to 1 Ru (×2)", 0.47]], "structure_Å": "F1 0.00 0.00 2.93; Si2 -1.08 0.73 1.96; H3 -2.11 -0.67 1.73; H4 -2.00 1.40 2.92; Ru(s) -1.99 -0.64 0.02; Ru(s) -0.32 1.73 -0.07"}, "run_times": ["a search for a fragment's poses with the learned potential PET-MAD (68 atoms): 107 s on 16 vCPUs (Intel Xeon).", "relaxations with a learned potential, and not DFT (68 atoms): 11 s on one shared H100.", "rev-vdW-DF2 relaxation of a slab, 3 runs (64 to 68 atoms): 22 to 92 s each on 16 vCPUs (AMD EPYC, Intel Xeon).", "rev-vdW-DF2 single point on a slab, with a search for lower electronic states, 3 runs (64 to 68 atoms): 13 to 265 s each on 16 vCPUs (AMD EPYC, Intel Xeon).", "r²SCAN+rVV10 single point on a slab, with a search for lower electronic states, 2 runs (64 to 68 atoms): 57 to 118 s each on 16 vCPUs (AMD EPYC, Intel Xeon).", "optB88-vdW single point on a slab, with a search for lower electronic states, 2 runs (64 to 68 atoms): 25 to 50 s each on 16 vCPUs (AMD EPYC, Intel Xeon).", "RPBE single point on a slab, with a search for lower electronic states, 2 runs (64 to 68 atoms): 15 to 72 s each on 16 vCPUs (AMD EPYC, Intel Xeon).", "rev-vdW-DF2 force constants of an adsorbate by finite differences in the DFT code (68 atoms): 512 s on 16 vCPUs (Intel Xeon)."]}